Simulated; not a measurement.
{"material": "amorphous SiO₂/largely crystalline HfO₂ with an oxide layer of 75% Pa and 25% In", "family": "dipole layers between amorphous silica and largely crystalline hafnia", "design": {"dopant": "In", "codopant": "Pa", "share": 75}, "added_cations_1e14_per_cm2": {"In": 1.81, "Pa": 5.44}, "method": "Learned potentials made this structure. NEP89 quenched the two films, and PET-MAD relaxed them, and then, with every mass set to 25 u, melted the middle of the stack at 5000 K, held it at 3200 K for 4.5 ps, cooled it to 1400 K in 9 ps and then to 100 K, and relaxed it. r²SCAN at 500 eV (PAW, Γ point, dipole correction) then relaxed it for up to 12 steps, towards 0.12 eV/Å. Atoms tagged 0 stayed where the potentials put them, and those tagged 2 moved as one body. The undoped stacks' and crystalline oxides' values were calculated beforehand in the DFT code, with the same PAW files. A threshold shift is the vacuum step of a blank, which is the same stack with a layer of HfO₂, less this stack's.", "check_against_measurements": "This method missed its check: for six elements, differences between mean shifts were 0.32 V off, where 0.25 was allowed and predicting no change gives 0.44. That supports a large change's direction, and not its size. The other quantities are unchecked. No measured shift was compared for In. No measured shift was compared for Pa.", "limits": "There is no silicon channel, gate metal or fixed charge, and the layer was put at the interface by hand. The potentials have no explicit long-range electrostatics. PET-MAD's energies favour large dipoles more than r²SCAN's do, so it probably exaggerates differences between layers. The slab's free faces can set its gap. The melt's height is fixed by an assumed volume for each oxide, which the added thickness mostly repeats.", "note": "This is one small glass. Its step scatters from glass to glass by 0.6 to 1.2 V, depending on the layer, so only the mean of many is a prediction. A state's shares are as the DFT code divides it among the atoms, and another division would give other shares.", "zero_of_the_shifts": "The blank only adds HfO₂ to HfO₂, which should shift nothing, yet its vacuum step lies 0.26 ± 0.05 V from that of the stack with no layer, for an unknown cause. So the zero of these shifts is unsure by about that much, and those from the blank were mostly more negative than the measured ones. This layer's mean shift is negative from the blank and positive from the stack with no layer, so the calculation doesn't show which way it moves a threshold.", "threshold_shift_of_all_cells_V": {"mean": -0.176, "standard_error": 0.06, "cells": 127, "mean_from_the_stack_with_no_layer": 0.085}, "r2SCAN": {"vacuum_step_hafnia_less_silica_eV": -0.918, "slab_gap_eV": 2.443, "highest_filled_state_shares": {"Si": 0.0, "O": 0.93, "Hf": 0.03, "Pa": 0.04, "In": 0.0}, "lowest_empty_state_shares": {"Si": 0.01, "O": 0.1, "Hf": 0.0, "Pa": 0.89, "In": 0.0}, "threshold_shift_V": -0.475, "largest_force_left_eV_per_angstrom": 0.07, "dopants": {"In": {"effective_coordination_number": 5.29, "oxygen_bond_angstrom": 2.141, "share_of_its_oxygens_on_Si": 0.38, "share_of_its_oxygens_on_Hf": 0.5}, "Pa": {"effective_coordination_number": 4.96, "oxygen_bond_angstrom": 2.148, "share_of_its_oxygens_on_Si": 0.31, "share_of_its_oxygens_on_Hf": 0.62}}, "Si_O_Si_bridges": 42, "oxygens_on_one_Si": 12, "O_O_bonds": 0}, "structure_from_the_learned_potentials": {"cell_angstrom": [10.5, 10.5, 29.0], "elements": "Si O O O O O O O O O Si Si O Si O O O O O Si O O Si Si Si O O Si O O O O O Si Si Si Si O O O Si O Si O O Si O Si O O O O O O O Si Si O O Si O Si Si O O Si O O O O O Si Hf Hf O Hf Hf O O O Hf O Hf O O O O O O O O O O O Hf Hf O O O O O O O O O O O Hf O O O Hf O Hf Hf O Hf O O Hf O Hf Hf O O Hf O O Hf O O Hf Hf O Hf O O O Hf O Hf O O Hf O O O O O Pa Pa O Pa O O O Pa O O O Pa O Pa In O O In O O O", "tags": "01001000000011111010000110011010001111010101011010101011001001100001111011121212221222222221112211222112122112121211121212221112211121211112122111111111111111111111111111", "positions_angstrom": [[1.001, 0.464, 6.034], [0.509, 9.28, 10.077], [0.733, 9.462, 5.408], [10.414, 1.648, 5.693], [0.306, 10.062, 12.665], [9.079, 9.995, 8.371], [3.467, 5.588, 7.246], [7.79, 6.24, 5.046], [2.524, 7.428, 5.421], [0.857, 7.606, 7.359], [3.625, 1.691, 6.498], [9.263, 5.832, 5.629], [7.495, 1.562, 16.012], [0.523, 10.316, 14.271], [3.922, 10.006, 14.762], [6.448, 9.427, 15.482], [9.057, 5.414, 11.636], [1.061, 4.887, 7.596], [8.465, 4.306, 14.292], [0.24, 6.236, 7.989], [2.949, 3.075, 6.984], [9.174, 3.035, 7.726], [0.988, 7.881, 5.757], [9.574, 5.121, 10.14], [2.681, 3.862, 11.001], [4.939, 6.402, 5.098], [7.831, 2.153, 5.668], [0.164, 2.421, 10.939], [10.458, 6.358, 9.569], [4.55, 7.909, 7.178], [4.77, 1.421, 10.249], [6.599, 3.22, 7.726], [0.977, 0.293, 7.64], [2.572, 4.368, 7.859], [3.293, 0.946, 14.335], [0.041, 10.417, 8.97], [2.624, 6.731, 11.922], [7.539, 8.917, 10.183], [10.41, 6.859, 5.036], [5.46, 8.427, 11.818], [3.802, 6.824, 6.213], [7.714, 2.705, 10.155], [9.294, 2.764, 6.102], [8.211, 4.946, 9.248], [5.089, 1.95, 5.83], [4.666, 8.148, 10.404], [2.869, 4.083, 9.404], [7.906, 3.385, 8.703], [1.732, 2.585, 11.342], [3.947, 0.714, 7.731], [1.689, 0.933, 14.328], [9.305, 6.053, 7.253], [10.448, 1.234, 9.89], [6.349, 5.993, 7.208], [2.095, 5.225, 11.634], [4.754, 1.996, 11.774], [7.565, 9.588, 8.702], [6.233, 4.165, 5.271], [1.386, 7.733, 12.167], [6.339, 5.727, 5.601], [6.504, 0.295, 8.476], [4.938, 0.415, 8.989], [0.289, 8.806, 11.644], [2.498, 0.951, 5.586], [7.126, 8.416, 7.683], [6.422, 2.822, 6.139], [9.533, 4.225, 5.376], [10.453, 3.796, 10.082], [5.657, 7.144, 9.527], [4.114, 3.499, 11.671], [4.452, 9.484, 9.569], [5.906, 7.376, 7.913], [1.686, 5.324, 19.375], [7.211, 5.511, 18.122], [0.146, 4.52, 20.323], [8.758, 7.042, 23.535], [1.794, 8.724, 19.515], [1.754, 8.296, 21.951], [2.563, 8.536, 17.463], [1.757, 0.322, 22.145], [3.506, 9.708, 22.434], [5.256, 8.296, 21.953], [8.216, 9.981, 16.172], [0.01, 5.892, 23.958], [3.506, 3.085, 23.906], [8.757, 5.57, 22.149], [0.007, 8.332, 23.907], [5.255, 3.046, 21.949], [7.003, 3.084, 23.905], [7.006, 8.334, 23.91], [3.508, 0.645, 23.959], [6.664, 1.705, 19.8], [1.655, 3.36, 18.442], [10.22, 1.635, 20.337], [3.507, 4.457, 22.434], [0.007, 9.707, 22.437], [3.684, 9.491, 20.34], [9.695, 0.387, 15.034], [0.007, 3.084, 23.904], [7.006, 0.645, 23.964], [1.757, 3.047, 21.949], [3.703, 2.045, 15.473], [2.077, 5.522, 17.341], [3.507, 5.894, 23.962], [3.387, 4.334, 20.308], [8.756, 8.296, 21.953], [5.259, 0.321, 22.145], [5.624, 2.338, 16.492], [1.043, 8.975, 15.016], [5.256, 5.571, 22.146], [2.977, 6.973, 19.866], [7.006, 9.707, 22.439], [3.307, 7.34, 10.567], [1.758, 7.042, 23.533], [5.176, 3.492, 19.58], [0.093, 6.174, 15.126], [8.46, 2.611, 19.875], [8.756, 0.32, 22.15], [6.94, 9.574, 20.381], [5.257, 1.792, 23.533], [7.226, 7.229, 13.731], [8.756, 1.792, 23.534], [5.256, 7.042, 23.535], [7.005, 5.895, 23.959], [3.251, 4.831, 15.144], [5.323, 0.161, 19.512], [5.187, 0.571, 17.539], [0.007, 0.645, 23.96], [1.758, 1.794, 23.532], [5.788, 3.678, 14.918], [0.004, 9.317, 20.335], [8.652, 8.751, 19.674], [7.005, 4.458, 22.434], [9.3, 2.549, 18.064], [0.008, 4.458, 22.434], [6.692, 3.524, 17.809], [5.383, 5.69, 19.081], [7.178, 4.24, 20.238], [4.874, 7.408, 19.986], [1.759, 5.572, 22.143], [8.53, 6.356, 15.276], [3.503, 8.335, 23.904], [8.756, 3.046, 21.951], [2.509, 3.623, 16.569], [4.472, 7.455, 15.431], [6.485, 5.266, 12.154], [0.699, 3.129, 15.829], [3.852, 1.14, 12.812], [9.347, 8.091, 11.894], [7.512, 7.189, 11.571], [9.185, 3.047, 16.095], [6.686, 6.104, 16.253], [5.042, 5.57, 14.586], [9.648, 2.423, 12.196], [7.941, 7.018, 19.179], [5.323, 8.636, 18.552], [1.711, 1.842, 19.936], [0.628, 7.21, 18.698], [9.058, 8.102, 16.064], [8.917, 5.118, 16.938], [1.154, 7.333, 16.384], [1.763, 0.153, 18.816], [7.776, 3.52, 12.285], [5.321, 8.68, 13.89], [6.229, 2.067, 12.42], [3.998, 1.714, 19.884], [4.508, 9.185, 16.7], [4.241, 3.322, 17.694], [3.766, 6.692, 13.05], [8.479, 9.923, 18.1]]}, "structure_after_r2SCAN": {"cell_angstrom": [10.5, 10.5, 29.0], "elements": "Si O O O O O O O O O Si Si O Si O O O O O Si O O Si Si Si O O Si O O O O O Si Si Si Si O O O Si O Si O O Si O Si O O O O O O O Si Si O O Si O Si Si O O Si O O O O O Si Hf Hf O Hf Hf O O O Hf O Hf O O O O O O O O O O O Hf Hf O O O O O O O O O O O Hf O O O Hf O Hf Hf O Hf O O Hf O Hf Hf O O Hf O O Hf O O Hf Hf O Hf O O O Hf O Hf O O Hf O O O O O Pa Pa O Pa O O O Pa O O O Pa O Pa In O O In O O O", "tags": "01001000000011111010000110011010001111010101011010101011001001100001111011121212221222222221112211222112122112121211121212221112211121211112122111111111111111111111111111", "positions_angstrom": [[1.001, 0.464, 6.034], [0.497, 9.226, 9.993], [0.733, 9.462, 5.408], [10.414, 1.648, 5.693], [0.059, 10.034, 12.501], [9.079, 9.995, 8.371], [3.467, 5.588, 7.246], [7.79, 6.24, 5.046], [2.524, 7.428, 5.421], [0.857, 7.606, 7.359], [3.625, 1.691, 6.498], [9.263, 5.832, 5.629], [7.367, 1.472, 15.776], [0.358, 10.3, 14.086], [3.634, 9.892, 14.602], [6.262, 9.375, 15.187], [8.98, 5.356, 11.61], [1.061, 4.887, 7.596], [8.327, 4.221, 14.163], [0.24, 6.236, 7.989], [2.949, 3.075, 6.984], [9.174, 3.035, 7.726], [0.988, 7.881, 5.757], [9.565, 5.096, 10.137], [2.659, 3.85, 11.0], [4.939, 6.402, 5.098], [7.831, 2.153, 5.668], [0.138, 2.406, 10.937], [10.45, 6.334, 9.572], [4.55, 7.909, 7.178], [4.737, 1.434, 10.178], [6.599, 3.22, 7.726], [0.977, 0.293, 7.64], [2.572, 4.368, 7.859], [3.118, 0.858, 14.132], [0.041, 10.413, 8.95], [2.584, 6.763, 11.82], [7.514, 8.897, 10.166], [10.41, 6.859, 5.036], [5.442, 8.417, 11.7], [3.802, 6.824, 6.213], [7.709, 2.668, 10.126], [9.294, 2.764, 6.102], [8.196, 4.941, 9.239], [5.089, 1.95, 5.83], [4.616, 8.13, 10.32], [2.863, 4.073, 9.406], [7.906, 3.385, 8.703], [1.697, 2.592, 11.358], [3.947, 0.714, 7.731], [1.523, 0.914, 14.046], [9.305, 6.053, 7.253], [10.459, 1.211, 9.892], [6.349, 5.993, 7.208], [2.095, 5.233, 11.619], [4.704, 1.938, 11.716], [7.565, 9.588, 8.702], [6.233, 4.165, 5.271], [1.354, 7.761, 12.083], [6.339, 5.727, 5.601], [6.504, 0.295, 8.476], [4.938, 0.404, 8.96], [0.199, 8.75, 11.534], [2.498, 0.951, 5.586], [7.126, 8.416, 7.683], [6.422, 2.822, 6.139], [9.533, 4.225, 5.376], [10.435, 3.773, 10.065], [5.646, 7.109, 9.51], [4.083, 3.451, 11.674], [4.432, 9.468, 9.498], [5.906, 7.376, 7.913], [1.489, 5.281, 19.037], [7.081, 5.358, 17.945], [-0.026, 4.409, 19.993], [8.529, 6.989, 23.222], [1.584, 8.688, 19.269], [1.525, 8.244, 21.638], [2.318, 8.525, 17.24], [1.528, 0.269, 21.833], [3.278, 9.656, 22.122], [5.027, 8.244, 21.64], [8.016, 9.893, 15.906], [-0.219, 5.84, 23.646], [3.278, 3.033, 23.593], [8.528, 5.517, 21.836], [-0.222, 8.279, 23.595], [5.026, 2.993, 21.637], [6.774, 3.032, 23.592], [6.777, 8.282, 23.598], [3.279, 0.593, 23.646], [6.431, 1.622, 19.561], [1.496, 3.341, 18.093], [10.003, 1.545, 20.111], [3.278, 4.404, 22.122], [-0.222, 9.654, 22.124], [3.46, 9.425, 20.039], [9.563, 0.372, 14.894], [-0.222, 3.031, 23.591], [6.777, 0.592, 23.651], [1.528, 2.994, 21.637], [3.552, 1.968, 15.227], [1.912, 5.508, 17.0], [3.278, 5.842, 23.649], [3.164, 4.27, 19.992], [8.527, 8.244, 21.64], [5.03, 0.268, 21.832], [5.48, 2.242, 16.234], [0.889, 8.953, 14.792], [5.027, 5.518, 21.833], [2.774, 6.903, 19.582], [6.777, 9.654, 22.126], [3.245, 7.326, 10.434], [1.529, 6.989, 23.22], [4.947, 3.396, 19.296], [-0.056, 6.115, 14.871], [8.242, 2.478, 19.603], [8.527, 0.268, 21.837], [6.714, 9.501, 20.086], [5.028, 1.739, 23.22], [7.129, 7.114, 13.582], [8.528, 1.74, 23.222], [5.027, 6.989, 23.222], [6.776, 5.843, 23.646], [3.172, 4.754, 14.801], [5.091, 0.091, 19.254], [4.995, 0.5, 17.279], [-0.222, 0.592, 23.647], [1.529, 1.741, 23.22], [5.678, 3.587, 14.683], [-0.236, 9.231, 20.027], [8.421, 8.678, 19.401], [6.776, 4.405, 22.122], [9.173, 2.429, 17.83], [-0.221, 4.405, 22.121], [6.542, 3.372, 17.58], [5.205, 5.614, 18.779], [6.998, 4.172, 19.925], [4.668, 7.299, 19.707], [1.53, 5.519, 21.83], [8.42, 6.242, 15.096], [3.274, 8.283, 23.592], [8.527, 2.994, 21.638], [2.372, 3.612, 16.244], [4.369, 7.332, 15.331], [6.423, 5.185, 12.007], [0.579, 3.024, 15.537], [3.782, 0.994, 12.646], [9.306, 7.943, 11.766], [7.438, 7.134, 11.482], [9.09, 2.896, 15.876], [6.555, 5.958, 16.048], [4.998, 5.501, 14.444], [9.588, 2.424, 12.165], [7.787, 6.925, 18.903], [5.13, 8.544, 18.299], [1.449, 1.877, 19.618], [0.435, 7.135, 18.413], [8.94, 8.018, 15.862], [8.79, 4.979, 16.733], [0.91, 7.32, 16.172], [1.517, 0.134, 18.612], [7.679, 3.458, 12.212], [5.014, 8.597, 13.71], [6.178, 1.963, 12.355], [3.773, 1.659, 19.556], [4.273, 9.105, 16.509], [4.094, 3.306, 17.368], [3.746, 6.826, 12.927], [8.212, 9.859, 17.824]]}, "run_times": ["melt and quench of 2 cells with the learned potential PET-MAD, 64 runs (170 atoms): 4,447 to 6,312 s each on 4 vCPUs (AMD EPYC).", "r²SCAN relaxation, 128 runs (170 atoms): 335 to 3,341 s each on 16 vCPUs (AMD EPYC, Intel Xeon).", "HSE06 single point, 4 runs (170 atoms): 583 to 734 s each on 16 vCPUs (AMD EPYC)."]}